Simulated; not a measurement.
{"property": "how strain changes a point defect's energies", "host": "rock-salt TiC", "formula": "TiC", "defect": "Be on a site of Ti", "symbol": "Be_Ti", "method": "Plane-wave PAW DFT, in a supercell of 128 sites with 6×6×6 k-points, Methfessel–Paxton smearing of 0.2 eV and the defect's own symmetry, at 0 K and without vibrations, dispersion or spin–orbit coupling. It started on that site and was rattled and relaxed, and no other site was searched. PBEsol relaxed the atoms to 0.005 eV/Å without strain, and to 0.01 at each strain of the series. r²SCAN and RPBE each moved the atoms again, without strain. Each method has its own lattice and elastic constants, and its cutoff's middle is 390 eV in PBEsol, 450 eV in r²SCAN and 390 eV in RPBE. Each relaxed cell was searched for lower electronic states of that symmetry. A strained one starts from the unstrained structure and magnetic order, so another form may come lower under strain. Dipoles come from the stress less the perfect supercell's, averaged over the defect's own symmetry.", "known_error": "On about 4×4×4 k-points the main method (PBEsol, or RPBE in Fe, Co and Ni) missed 63 measured volumes of solutes and vacancies in elemental metals by just over 25% of their mean size on average, with every clear sign right, which narrowly fails a mark that was set beforehand. It was worst in iron and for both vacancies that were checked, whose contractions came out about twice the measured ones. No compound was checked. The series' departures from straight lines depend on the k-mesh, and are unsure.", "definitions": "Strain and stress are positive in tension. The conventional cell's a lies along x and its b in the plane of x and y, and tensors are listed as xx, yy, zz, yz, xz and xy. The elastic dipole is minus the formation energy's slope in the strain, with the atoms' chemical potentials fixed. The relaxation volume is that energy's slope in the pressure, where 1 Å³ is 6.24 meV/GPa. It's the crystal's change of volume at a fixed number of sites. An atom's listed neighbours are only its nearest, and may leave out bonds that are over about a tenth longer. Under biaxial strain the crystal is a film on the named plane with a free face, and under uniaxial stress a bar along the named direction with free sides, both by linear elasticity.", "notes": ["At a biaxial strain of -2% in PBEsol, the defect may have changed its form, as an atom moved 0.33 Å."], "host_crystal": {"space_group": "Fm-3m", "a_b_c_Å": {"PBEsol": [4.293, 4.293, 4.293], "r²SCAN": [4.327, 4.327, 4.327], "RPBE": [4.359, 4.359, 4.359]}, "volume_per_atom_Å3": {"PBEsol": 9.89, "r²SCAN": 10.13, "RPBE": 10.36}, "bulk_modulus_GPa": {"PBEsol": 268, "r²SCAN": 263, "RPBE": 238}, "elastic_constants_in_PBEsol_GPa": {"C11": 556, "C12": 124, "C44": 173}}, "structure_in_PBEsol": {"point_group_within_0.04_Å": "3m", "in_words": "One Be has 3 C at 1.94 Å, and lies 0.40 Å from a site of Ti, which in the perfect crystal has 6 neighbours at a mean 2.15 Å.", "nearest_atoms_Å": ["Be 0.00 0.00 0.00", "C -0.22 1.91 0.22", "C 1.91 -0.22 0.22", "C -0.22 -0.22 -1.91"]}, "Bader_charges_and_volumes_in_PBEsol": "Be +1.67 e and 2.1 Å³; the perfect host's C -1.66 e and 11.8 Å³; the perfect host's Ti +1.66 e and 8.0 Å³", "elastic_dipole_eV": {"PBEsol": [-2.6, -2.6, -2.6, -0.5, -0.5, 0.5], "r²SCAN": [-1.9, -1.9, -1.9, -0.8, -0.8, 0.8], "RPBE": [-1.9, -1.9, -1.9, -0.7, -0.7, 0.7]}, "relaxation_volume_Å3": {"PBEsol": -1.6, "r²SCAN": -1.2, "RPBE": -1.3}, "slopes_of_the_formation_energy": {"meV_per_%_of_biaxial_strain": {"(0 0 1)": {"PBEsol": 40, "r²SCAN": 29, "RPBE": 29}}, "meV_per_%_of_strain_under_uniaxial_stress": {"[1 0 0]": {"PBEsol": 17, "r²SCAN": 12, "RPBE": 11}}}, "agreement_of_the_methods": "Each of the defect's volumes and slopes has 3 methods. Of the 3 that aren't close to zero, they agree on every sign, and their range is a median 29% of the largest size.", "series_in_PBEsol": {"hydrostatic_pressure": {"volume_change_%": [-1.5, 0.0, 1.5], "pressure_GPa": [4.15, 0.0, -3.89], "defect": {"change_in_formation_energy_meV": [-44, 0, 34], "mean_distance_from_Be_to_its_3_nearest_C_Å": [1.941, 1.936, 1.929]}}, "biaxial_strain_on_(0 0 1)": {"strain_%": [-2.0, -1.0, 0.0, 1.0, 2.0], "stress_GPa": [-14.02, -6.61, 0.0, 5.9, 11.16], "volume_change_per_unit_strain": 1.55, "defect": {"change_in_formation_energy_meV": [-176, -63, 0, 20, 5], "mean_distance_from_Be_to_its_3_nearest_C_Å": [2.034, 1.957, 1.936, 1.936, 1.953]}}, "uniaxial_stress_along_[1 0 0]": {"strain_%": [-1.0, 0.0, 1.0], "stress_GPa": [-5.38, 0.0, 4.84], "volume_change_per_unit_strain": 0.64, "defect": {"change_in_formation_energy_meV": [-29, 0, 6], "mean_distance_from_Be_to_its_3_nearest_C_Å": [1.947, 1.936, 1.937]}}}, "run_times": ["PBEsol relaxation, in the DFT code (128 atoms): 31 s on 32 vCPUs (Intel Xeon).", "PBEsol relaxation and search for lower states of the perfect supercell, in the DFT code (128 atoms): 54 s on 32 vCPUs (AMD EPYC).", "PBEsol relaxation and search for lower states, in the DFT code (128 atoms): 992 s on 32 vCPUs (Intel Xeon).", "PBEsol relaxations and searches for lower states under strain of the perfect supercell, in the DFT code, 3 runs (128 atoms): 163 to 793 s each on 32 vCPUs (AMD EPYC).", "PBEsol relaxations and searches for lower states under strain, in the DFT code, 3 runs (128 atoms): 480 to 2,479 s each on 32 vCPUs (AMD EPYC).", "PBEsol relaxations and searches for lower states under strain, in the DFT code, in which at least one calculation stopped for want of memory, 2 runs (128 atoms): 1,223 to 1,599 s each on 32 vCPUs (AMD EPYC, Intel Xeon).", "r²SCAN relaxation and search for lower states of the perfect supercell, in the DFT code (128 atoms): 128 s on 32 vCPUs (AMD EPYC).", "r²SCAN relaxation and search for lower states, in the DFT code (128 atoms): 475 s on 32 vCPUs (AMD EPYC).", "RPBE relaxation and search for lower states of the perfect supercell, in the DFT code (128 atoms): 79 s on 32 vCPUs (AMD EPYC).", "RPBE relaxation and search for lower states, in the DFT code (128 atoms): 633 s on 32 vCPUs (AMD EPYC 9755)."]}